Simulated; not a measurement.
{"formula": "Ni5Pt6As", "space_group": "Immm", "property": "electric field gradients and quadrupole couplings", "method": {"name": "r²SCAN", "program": "our DFT code", "known_error": "In our tests on 74 crystals, none a known magnet or with a U, 83 quadrupole couplings lay typically 10% from the measured ones, but small ones can be far off, and in four salts with nearly degenerate d orbitals Fe's Mössbauer splittings were mostly 1.6 to 3 times too large."}, "notes": ["The gradients are for atoms at rest. Vzz is the tensor's principal value of largest size. A coupling is the size of eQVzz/h, for the isotope's tabulated quadrupole moment Q (Stone, IAEA, INDC(NDS)-0833, 2021). A site's number counts its element's sites in the structure's order.", "Spin–orbit coupling is left out, which can move the gradients at and beside Pt. In our tests it moved some heavy elements' by next to nothing, and Bi's in Bi₂Se₃ by over half.", "The gradients are those of the magnetic state, whose order, uneven filling of the orbitals or slight distortion can give a site a gradient or an asymmetry that the structure's symmetry forbids. Where it makes a site's atoms differ, the largest is given. An NQR line leaves out the hyperfine field of that order, which would split it.", "The remaining notes are on the crystal's structure and ground state.", "r²SCAN can give a metal moments that are too large, or that the real one lacks, and can choose the wrong order."], "caution": "Some of these results are doubtful; see the notes after them.", "structure": {"cell": {"a": 3.897, "b": 7.153, "c": 11.628}, "sites": [["Ni", "2a", 0, 0, 0], ["Ni", "4i", 0, 0, 0.3247], ["Ni", "4j", 0.5, 0, 0.1653], ["Pt", "4h", 0, 0.2552, 0.5], ["Pt", "8l", 0, 0.2528, 0.1675], ["As", "2d", 0.5, 0, 0.5]], "relaxed_in": "r²SCAN", "starting_structure": "a calculated one from the Alexandria database"}, "values": {"sites": {"Ni1": {"Vzz_1e21_V_per_m2": -6.26, "asymmetry": 0.19, "isotope": "61Ni", "quadrupole_coupling_size_MHz": 24.5, "highest_NQR_line_MHz": 12.3}, "Ni2": {"Vzz_1e21_V_per_m2": -3.06, "asymmetry": 0.6, "isotope": "61Ni", "quadrupole_coupling_size_MHz": 12.0, "highest_NQR_line_MHz": 6.35}, "Ni3": {"Vzz_1e21_V_per_m2": -2.84, "asymmetry": 0.47, "isotope": "61Ni", "quadrupole_coupling_size_MHz": 11.1, "highest_NQR_line_MHz": 5.77}, "Pt1": {"Vzz_1e21_V_per_m2": null}, "Pt2": {"Vzz_1e21_V_per_m2": null}, "As": {"Vzz_1e21_V_per_m2": 1.95, "asymmetry": 0.65, "Vzz_axis": "along a", "isotope": "75As", "quadrupole_coupling_size_MHz": 14.7, "highest_NQR_line_MHz": 7.83}}}, "ground_state": {"method": "r²SCAN", "program": "our DFT code", "energy_above_hull_meV_per_atom": 77, "magnetic_order": "ferromagnetic"}, "notes_on_the_results": {"notes": ["In 10²¹ V/m², Vzz comes out as −13.0 (asymmetry 0.58) at Pt1 and +10.7 (asymmetry 0.45) at Pt2. That isn't given as a value, since it's what is left of large parts that cancel, on which our codes have disagreed.", "By Löwdin's projections, As's p orbital along the axis of Vzz holds 1.16 electrons, and the two across it 1.17 each on average. These counts move charge from anions to cations, so they compare only between sites with like neighbours, and to about 0.03 electron. In our tests an imbalance of under 0.2 electron followed the gradient poorly.", "The gradient at Ni1, Ni2 and Ni3 is less sure than the known error says. In our repeats of gradients over 0.3 × 10²¹ V/m² that passed our other checks, our DFT code's and VASP's sizes differed by over a quarter at 17 of 48 sites of Ni and 12 of 44 of Ir, against 4% of all others.", "At Ni1, Ni2 and Ni3, a coarser mesh of k-points may change the gradient by up to a quarter, or by 0.04 × 10²¹ V/m² where it is small."]}, "run_times": {"this_property": ["Our DFT code, r²SCAN single point with electric field gradients, 2 runs (12 atoms, spin-polarised): 2.3 min (540 k-points) and 4.7 min (1,152 k-points) on 16 vCPUs (Intel Xeon).", "Our DFT code, r²SCAN single point (12 atoms, 640 k-points, spin-polarised): 2.8 min on 16 vCPUs (Intel Xeon).", "Together these used 2.6 vCPU-hours."]}}